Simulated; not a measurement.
{"formula": "TiCl3", "space_group": "P6_3/mcm", "property": "magnetic ordering temperature, exchange couplings and magnons", "method": {"name": "r²SCAN+U+rVV10 (U = 1.4 eV on Ti) fit to collinear orders' energies, with a classical Monte Carlo", "program": "Our DFT code and UppASD 6.0.2", "known_error": "On oxides and fluorides with a U it was mostly too low, and came within a quarter of the measured ordering temperature for 7 of 9 in our first test but only 1 of 11 in a second, where it gave 0.1 to 2 times the measured one, and it was far too high for a ferromagnetic iodide."}, "notes": ["These values belong to the calculated collinear order, which may well not be the real one, and another order would have others.", "The couplings are from the energies of collinear orders, with the relaxed crystal held. 13 runs were made, in cells of up to 32 atoms. The k-meshes have 12 to 64 points.", "The Curie–Weiss temperature is much rougher than an ordering temperature, and can have the wrong sign where couplings compete.", "A coupling's neighbours are the number of such pairs that an atom of its first site has, on average.", "With the same couplings, quantum spins S would have mean-field and Curie–Weiss temperatures (S + 1)/S times as large as these classical ones.", "With a U the couplings and magnons may still be too strong. Classical spins order too low, which can hide that in the temperature.", "The remaining notes are on the crystal's structure and ground state.", "A real form can lie above another if it is made at high pressure or temperature. DFT can also misrank two forms, as r²SCAN puts rutile above anatase, and hcp Co above bcc.", "In our tests on five chlorides and bromides, the gap in r²SCAN with a U was up to 1.5 eV too narrow.", "r²SCAN+U+rVV10 can choose the wrong magnetic order, or give one to a crystal that really has none.", "A U can give moments to a compound with one d electron that really has none, as it does the metal SrVO₃, and VO₂, whose ions really pair."], "caution": "Some of these results are doubtful; see the notes after them.", "structure": {"cell": {"a": 6.196, "c": 5.889}, "sites": [["Ti", "2b", 0, 0, 0], ["Cl", "6g", 0.3112, 0, 0.25]], "relaxed_in": "r²SCAN+U+rVV10 (U = 1.4 eV on Ti)", "starting_structure": "a measured one from the Crystallography Open Database"}, "values": {"neel_temperature_K": null, "mean_field_temperature_K": 818, "curie_weiss_temperature_K": -919, "model_keeps_the_order": true, "magnon_bandwidth_meV": 396, "fastest_magnon_speed_km_per_s": 180, "mean_spins_with_what_they_induce_μB": {"Ti": 1.0}, "chief_couplings": [{"pair": "Ti–Ti", "distance_Å": 2.94, "neighbours": 2, "spins": "opposed", "J_meV": -112.4}, {"pair": "Ti–Ti", "distance_Å": 5.89, "neighbours": 2, "spins": "parallel", "J_meV": -6.7}, {"pair": "Ti–Ti", "distance_Å": 6.2, "neighbours": 6, "spins": "parallel", "J_meV": 0.03}, {"pair": "Ti–Ti", "distance_Å": 6.86, "neighbours": 12, "spins": "opposed", "J_meV": 0.02}]}, "ground_state": {"method": "r²SCAN+U+rVV10", "program": "our DFT code", "energy_above_hull_meV_per_atom": 32, "magnetic_order": "antiferromagnetic"}, "repeats": [{"of": "a fit to the energies of spin orders", "report": ["Where the record gives no value, any figure that this repeat has for it isn't a value either.", "Exchange couplings from the energies of collinear orders, by VASP with r²SCAN+U+rVV10, with the relaxed crystal held. 13 runs were made, in cells of up to 32 atoms. The k-meshes have 9 to 27 points.", "They are fitted to E = −Σ J e·e over pairs of unit vectors, so a positive J favours parallel spins. There are 4 couplings, out to 6.9 Å, which take in those of longer bonds. The fit misses the energies by 0.02 meV per spin, over a range of 250. The spins are Ti 1.0 μB, by the orders' net moments.", "The chief couplings in meV, each with the first atom's number of such neighbours and how their spins lie: Ti–Ti −122.6 (2 at 2.94 Å, opposed), −8.6 (2 at 5.89 Å, parallel), +0.03 (6 at 6.20 Å, parallel), +0.02 (12 at 6.86 Å, opposed).", "All of one atom's couplings add up to: Ti +228 meV. In such a sum each counts as positive where it favours this order. In the model, parallel spins lie 245 meV per spin above this order, with the structure held. A ground state's lead needn't agree, since there parallel spins relax a structure of their own.", "This order isn't quite stable in the model, but cooling it in UppASD finds nothing that is lower by a thousandth of its energy.", "In a classical Monte Carlo (UppASD) it orders at 16 K, against 882 K in mean field. Its couplings of over a twentieth of the strongest join the spins only into chains. The Monte Carlo's figure then rests on what little holds the order together, and on the shape of the sample that was simulated, so it doesn't count as a value. The real temperature would also depend on the anisotropy, which is left out. The Curie–Weiss temperature is −1010 K for these classical spins, and would be (S + 1)/S times that for quantum spins S with the same magnons.", "Magnons, by UppASD's linear spin-wave theory without anisotropy: their band is 422 meV wide, and long waves travel at 190 km/s in the fastest direction. Their speed in the slowest couldn't be settled."], "run_times": {"this_calculation": ["UppASD, classical Heisenberg Monte Carlo temperature scan with the model's ground state and spin waves (2 spins and 22 couplings per cell, supercells of some thousands of spins): 35 s on 16 vCPUs (AMD EPYC)."]}}], "notes_on_the_results": {"notes": ["They are fitted to E = −Σ J e·e over pairs of unit vectors, so a positive J favours parallel spins. There are 4 couplings, out to 6.9 Å, which take in those of longer bonds. The fit misses the energies by 0.02 meV per spin, where those energies span 220 meV per spin.", "All of one atom's couplings add up to: Ti +211 meV. In such a sum each counts as positive where it favours this order. In the model, parallel spins lie 224 meV per spin above this order, with the structure held.", "This order isn't quite stable in the model, but cooling it in UppASD finds nothing that is lower by a thousandth of its energy.", "In a classical Monte Carlo (UppASD) it orders at 18 K, against 818 K in mean field. Its couplings of over a twentieth of the strongest join the spins only into chains. The Monte Carlo's figure then rests on what little holds the order together, and on the shape of the sample that was simulated, so it isn't given as a value. Whether and where the real crystal orders would also depend on quantum fluctuations and on the anisotropy, which is left out.", "The magnons are from linear spin-wave theory without anisotropy. The long waves' speed in the slowest direction couldn't be settled.", "The remaining notes are on the crystal's structure and ground state.", "The crystal lies 32 meV per atom above another structure of this formula, a measured one (COD 1535654) in space group C2/m."]}, "run_times": {"this_property": ["Our DFT code, r²SCAN+U+rVV10 single point, 9 runs (spin-polarised): from 9 s (8 atoms, 4×4×4 k-mesh) to 28 s (16 atoms, 24 k-points) on 4 vCPUs (Intel Xeon), summing to 2.9 min.", "Our DFT code, r²SCAN+U+rVV10 single point, 4 runs (32 atoms, 12 k-points, spin-polarised): 11 to 17 s each on 16 vCPUs (AMD EPYC), summing to 54 s.", "UppASD, classical Heisenberg Monte Carlo temperature scan with the model's ground state and spin waves (2 spins and 22 couplings per cell, supercells of some thousands of spins): 39 s on 16 vCPUs (AMD EPYC).", "Together these used 36 vCPU-minutes."]}}